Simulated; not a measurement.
{"series": "V on Mo's site in different crystals", "what_changes": "the host, in order of its band gap", "about": "These values are gathered from the members' own records, and the series may have further members that aren't given here. A pair of members is compared in the methods that have both. The methods disagree on it if two put it in opposite orders, each by more than any stated margin, and it's otherwise too close to tell if one is within that margin. Signs are counted likewise. A percentage is null where the mean size is within the margin. Agreement between methods doesn't show that they're right.", "quantities": [{"quantity": "the acceptor level, at which it turns negative, in eV above the valence-band top", "methods_and_checks": ["Each member is one guest atom in a supercell at one k-point, corrected for the cell's size, and usually by a larger cell in r²SCAN, which in narrow gaps has four. With VASP its structures were searched for in PBEsol and relaxed in r²SCAN, with rVV10 where that is named. The hybrids HSE06 and DD-RSH-CAM, in our DFT code, start mainly from those and from each other's, and r²SCAN's levels are set against HSE06's band edges, so the three aren't independent. Spin–orbit coupling is left out. Where an element has several sites, members may be on different ones. A value that isn't settled is left out, and the members' own records have further doubts. On 104 measured levels r²SCAN was 14% of the gap off on average, which passed our mark. It missed on 3d metals on a site and in Ge. On 105 measured levels HSE06 was 13% of the gap off on average, which passed our mark. It missed on 3d metals on a site, on interstitials and in Ge. On 98 measured levels DD-RSH-CAM was 16% of the gap off on average, which passed our mark. It missed on 3d metals on a site, on interstitials, in Ge, on single acceptors, on interstitial hydrogen and on 3d metals. The tests of the method as it's run here weren't blind: the calculation, and our rules for which values count, were refined after results on those cases had been seen, though nothing was fitted to them. In earlier blind tests against measurement, all three passed our mark on hydrogen and missed it on single donors, and r²SCAN passed it on 3d metals and missed it on single acceptors. A level in the gap is never negative, so the tally of signs says nothing here."], "members": [{"member": "MoTe2 (P6_3/mmc)", "r²SCAN+rVV10": 0.33, "HSE06": 0.26, "DD-RSH-CAM": 0.28}, {"member": "MoSe2 (P6_3/mmc)", "note": "It has no larger supercell.", "r²SCAN+rVV10": 0.26, "HSE06": 0.16, "DD-RSH-CAM": 0.21}, {"member": "MoS2 (P6_3/mmc)", "note": "A hydrogen-like model gives it in r²SCAN+rVV10 and HSE06.", "r²SCAN+rVV10": 0.09, "HSE06": 0.09, "DD-RSH-CAM": 0.14}, {"member": "MoS2 (R3m)", "note": "A hydrogen-like model gives it in each method.", "r²SCAN+rVV10": 0.08, "HSE06": 0.08, "DD-RSH-CAM": 0.08}], "agreement": {"margin": 0.05, "all methods": {"on_each_member's_sign": {"agree": 4, "disagree": 0}, "on_each_pair's_order": {"agree": 5, "disagree": 0, "too_close_to_tell": 1}}, "HSE06 against r²SCAN+rVV10": {"on_each_member's_sign": {"agree": 4, "disagree": 0}, "on_each_pair's_order": {"agree": 5, "disagree": 0, "too_close_to_tell": 1}, "mean_difference": -0.0425, "mean_absolute_difference_as_percent_of_the_mean_size": 22.4, "mean_absolute_difference_in_changes_between_members_as_percent_of_their_mean_size": 40.2}, "DD-RSH-CAM against r²SCAN+rVV10": {"on_each_member's_sign": {"agree": 4, "disagree": 0}, "on_each_pair's_order": {"agree": 5, "disagree": 0, "too_close_to_tell": 1}, "mean_difference": -0.0125, "mean_absolute_difference_as_percent_of_the_mean_size": 19.7, "mean_absolute_difference_in_changes_between_members_as_percent_of_their_mean_size": 38.0}}}, {"quantity": "formation energy from the elements at 0 K, with the Fermi level in mid-gap, in eV", "methods_and_checks": ["The guest comes from its element at 0 K, and any atom that it replaces returns to its own, so no compound limits their chemical potentials. The Fermi level is in the middle of HSE06's gap, and each method has its own lowest charge there. The elements have r²SCAN's structures and magnetic orders in each method, but for weak moments and moves worth under 0.05 eV, and any change that r²SCAN found in a larger supercell is added in each. Unless it's noted otherwise, the r²SCAN and rev-vdW-DF2 values are VASP's, shifted by our DFT code's difference from it on single points in r²SCAN. The HSE06 value comes from the same code and supercells as its levels, with no dispersion forces. The rev-vdW-DF2 value comes from single points in VASP on r²SCAN's structures and spins, at each charge within 0.5 eV of the lowest in r²SCAN. HSE06's and rev-vdW-DF2's formation energies haven't been checked against measurements."], "members": [{"member": "MoTe2 (P6_3/mmc)", "note": "HSE06's value rests on elemental Mo and V, and a hybrid is poorly suited to a metal with partly filled d bands.", "r²SCAN+rVV10": -0.2, "HSE06": -0.41, "rev-vdW-DF2": -0.21}, {"member": "MoSe2 (P6_3/mmc)", "note": "HSE06's value rests on elemental Mo and V, and a hybrid is poorly suited to a metal with partly filled d bands. It has no larger supercell.", "r²SCAN+rVV10": -0.41, "HSE06": -0.52, "rev-vdW-DF2": -0.35}, {"member": "MoS2 (P6_3/mmc)", "note": "HSE06's value rests on elemental Mo and V, and a hybrid is poorly suited to a metal with partly filled d bands.", "r²SCAN+rVV10": -0.55, "HSE06": -0.63, "rev-vdW-DF2": -0.52}, {"member": "MoS2 (R3m)", "note": "HSE06's value rests on elemental Mo and V, and a hybrid is poorly suited to a metal with partly filled d bands.", "r²SCAN+rVV10": -0.57, "HSE06": -0.65, "rev-vdW-DF2": -0.54}], "agreement": {"margin": 0.1, "all methods": {"on_each_member's_sign": {"agree": 4, "disagree": 0}, "on_each_pair's_order": {"agree": 5, "disagree": 0, "too_close_to_tell": 1}}, "HSE06 against r²SCAN+rVV10": {"on_each_member's_sign": {"agree": 4, "disagree": 0}, "on_each_pair's_order": {"agree": 5, "disagree": 0, "too_close_to_tell": 1}, "mean_difference": -0.12, "mean_absolute_difference_as_percent_of_the_mean_size": 27.7, "mean_absolute_difference_in_changes_between_members_as_percent_of_their_mean_size": 33.6}, "rev-vdW-DF2 against r²SCAN+rVV10": {"on_each_member's_sign": {"agree": 4, "disagree": 0}, "on_each_pair's_order": {"agree": 5, "disagree": 0, "too_close_to_tell": 1}, "mean_difference": 0.0275, "mean_absolute_difference_as_percent_of_the_mean_size": 7.5, "mean_absolute_difference_in_changes_between_members_as_percent_of_their_mean_size": 16.8}}}]}